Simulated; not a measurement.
{"formula": "Ba2Au2Al", "space_group": "C2/m", "property": "Bader charges", "method": {"name": "r²SCAN, with Bader's analysis of the density", "program": "our DFT code", "known_error": "In our tests on over 100 crystals, our DFT code's and VASP's mean charges of an element differed by 0.01 e in the median, and by about 0.3 e at most, in perchlorates, where our DFT code's match a calculation with all the electrons."}, "notes": ["Sites are numbered by element in the order of the structure's list, and are given only where an element's atoms differ by 0.05 e or more.", "A Bader charge is not an oxidation state: in a salt it's usually smaller, and in an alloy it also counts how the atoms share the space.", "Our own script averages the atoms' charges, and gives any maximum of the density on a bond between two like atoms of a non-metal or metalloid to those atoms.", "Electrons between the atoms, as in an electride, count as an atom's unless the density has a maximum there.", "The values leave out spin–orbit coupling."], "values": {"mean_charges_e": {"Ba": 1.19, "Au": -1.8, "Al": 1.22}, "charges_of_unlike_sites_e": {"Ba1": 1.22, "Ba2": 1.16, "Au1": -2.1, "Au2": -1.5}, "mean_basin_volumes_Å3": {"Ba": 30.7, "Au": 38.8, "Al": 13.8}}, "structure": {"cell": {"a": 13.081, "b": 4.56, "c": 11.855, "beta": 120.17}, "sites": [["Ba", "4i", 0.0094, 0, 0.1626], ["Ba", "4i", 0.1756, 0, 0.6062], ["Au", "4i", 0.3238, 0, 0.9297], ["Au", "4i", 0.4935, 0, 0.3605], ["Al", "4i", 0.2792, 0, 0.124]], "relaxed_in": "r²SCAN", "starting_structure": "a calculated one from the Alexandria database"}, "ground_state": {"method": "r²SCAN", "program": "our DFT code", "energy_above_hull_meV_per_atom": 68, "magnetic_order": "none"}, "run_times": {"this_property": ["Our DFT code, r²SCAN single point with Bader charges (10 atoms, 384 k-points): 16 s on 16 vCPUs (Intel Xeon)."]}}